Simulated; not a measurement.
{"material": "amorphous SiO₂/largely crystalline HfO₂ with an oxide layer of 75% Pa and 25% Eu", "family": "dipole layers between amorphous silica and largely crystalline hafnia", "design": {"dopant": "Pa", "codopant": "Eu", "share": 25}, "added_cations_1e14_per_cm2": {"Eu": 1.81, "Pa": 5.44}, "method": "Learned potentials made this structure. NEP89 quenched the two films, and PET-MAD relaxed them, and then, with every mass set to 25 u, melted the middle of the stack at 5000 K, held it at 3200 K for 4.5 ps, cooled it to 1400 K in 9 ps and then to 100 K, and relaxed it. r²SCAN in VASP at 420 eV (PAW, Γ point, dipole correction) then relaxed it for up to 12 steps, towards 0.12 eV/Å. Atoms tagged 0 stayed where the potentials put them, and those tagged 2 moved as one body. A threshold shift is the vacuum step of a blank, which is the same stack with a layer of HfO₂, less this stack's. The learned potential is poor for open 4f shells, so it melted Y in place of Eu, and only the DFT relaxation tells the two apart. There Eu is trivalent, with its 4f electrons held in the core, so their levels are left out of the gap. Our DFT code has no PAW file of Eu, Gd or Yb with 4f in the core, so VASP calculated these cells. The undoped ones are our DFT code's.", "check_against_measurements": "This method missed its check: for six elements, differences between mean shifts were 0.32 V off, where 0.25 was allowed and predicting no change gives 0.44. That supports a large change's direction, and not its size. The other quantities are unchecked. No measured shift was compared for Eu. No measured shift was compared for Pa.", "limits": "There is no silicon channel, gate metal or fixed charge, and the layer was put at the interface by hand. The potentials have no explicit long-range electrostatics. PET-MAD's energies favour large dipoles more than r²SCAN's do, so it probably exaggerates differences between layers. The slab's free faces can set its gap. The melt's height is fixed by an assumed volume for each oxide, which the added thickness mostly repeats.", "note": "This is one small glass. Its step scatters from glass to glass by 0.6 to 1.2 V, depending on the layer, so only the mean of many is a prediction. A state's shares are of its weight inside VASP's PAW spheres, and another division would give other shares.", "zero_of_the_shifts": "The blank only adds HfO₂ to HfO₂, which should shift nothing, yet its vacuum step lies 0.26 ± 0.05 V from that of the stack with no layer, for an unknown cause. So the zero of these shifts is unsure by about that much, and those from the blank were mostly more negative than the measured ones.", "threshold_shift_of_all_cells_V": {"mean": -0.34, "standard_error": 0.055, "cells": 128, "mean_from_the_stack_with_no_layer": -0.075}, "r2SCAN": {"vacuum_step_hafnia_less_silica_eV": -1.744, "slab_gap_eV": 3.174, "highest_filled_state_shares": {"Si": 0.0, "O": 0.83, "Hf": 0.01, "Pa": 0.15, "Eu": 0.01}, "lowest_empty_state_shares": {"Si": 0.0, "O": 0.02, "Hf": 0.01, "Pa": 0.98, "Eu": 0.0}, "threshold_shift_V": -0.348, "largest_force_left_eV_per_angstrom": 0.181, "dopants": {"Eu": {"effective_coordination_number": 5.09, "oxygen_bond_angstrom": 2.31, "share_of_its_oxygens_on_Si": 0.45, "share_of_its_oxygens_on_Hf": 0.27}, "Pa": {"effective_coordination_number": 5.09, "oxygen_bond_angstrom": 2.16, "share_of_its_oxygens_on_Si": 0.24, "share_of_its_oxygens_on_Hf": 0.4}}, "Si_O_Si_bridges": 44, "oxygens_on_one_Si": 8, "O_O_bonds": 0}, "structure_from_the_learned_potentials": {"cell_angstrom": [10.5, 10.5, 30.0], "elements": "Si O Si Si Si O O O O Si O O Si O O O O O Si O O Si O O Si Si O Si O Si O O O O Si O O Si O Si O O O Si Si O Si Si Si O Si O O O Si O O O O O O O O Si O O O O O Si O O O Hf Hf Hf Hf Hf Hf O Hf O Hf O O O O O Hf Hf O O O O Hf O O O Hf O O O O O Hf O O O O Hf Hf Hf Hf O O O O O O O O Hf O Hf O O O Hf O O O O Hf O O O O Hf O Hf O O Hf O Pa O Pa Eu O O Pa O O O O O O O O O O O Pa Eu Pa O O O O Pa", "tags": "11110110001110111110001100100110001001000111100100111100011001000011011112122121111121212221122221111212121121221211221111211221112211222222122211111111111111111111111111", "positions_angstrom": [[10.125, 8.332, 11.958], [0.37, 9.766, 12.19], [7.343, 8.928, 12.1], [2.311, 7.296, 9.67], [8.864, 7.868, 6.565], [10.37, 1.864, 12.158], [0.598, 4.413, 12.227], [5.533, 2.681, 6.902], [7.373, 4.471, 6.262], [2.384, 2.802, 9.118], [2.667, 5.742, 13.02], [9.285, 3.76, 10.472], [4.122, 6.468, 13.27], [10.433, 10.126, 8.793], [4.693, 9.875, 10.577], [8.638, 1.2, 9.963], [9.713, 7.979, 10.392], [3.387, 1.738, 9.908], [8.292, 7.516, 9.681], [9.747, 3.645, 5.614], [7.304, 3.575, 8.707], [9.928, 2.061, 5.994], [1.638, 6.082, 10.509], [0.481, 7.116, 12.579], [4.35, 5.27, 9.022], [6.373, 3.944, 7.413], [2.47, 8.583, 10.637], [0.784, 9.171, 7.781], [3.167, 4.187, 8.903], [1.347, 5.838, 12.093], [10.354, 3.714, 18.813], [6.188, 0.344, 5.884], [8.029, 0.079, 7.729], [1.421, 7.861, 8.467], [0.087, 3.216, 11.268], [2.064, 2.247, 7.655], [4.922, 0.519, 8.236], [7.454, 1.364, 11.055], [10.311, 8.581, 6.644], [8.949, 4.845, 6.395], [3.718, 6.763, 9.102], [0.896, 5.3, 15.783], [6.735, 6.857, 15.385], [8.539, 4.506, 9.27], [4.695, 0.794, 9.795], [1.906, 10.106, 7.098], [2.13, 1.106, 6.521], [0.451, 0.63, 13.094], [5.07, 1.144, 6.736], [5.334, 5.141, 7.754], [3.784, 8.914, 11.522], [4.326, 7.458, 11.984], [5.993, 1.599, 10.365], [8.047, 5.929, 9.868], [7.746, 10.481, 6.123], [3.649, 1.097, 5.938], [9.071, 6.394, 5.89], [5.079, 4.816, 10.399], [7.497, 2.547, 12.143], [9.815, 1.931, 7.623], [0.899, 1.515, 5.523], [7.529, 0.048, 12.003], [9.45, 4.824, 7.952], [9.256, 0.728, 8.562], [8.181, 7.773, 8.05], [7.981, 8.925, 5.684], [5.242, 5.337, 13.456], [9.939, 0.402, 14.368], [8.751, 1.072, 5.406], [3.516, 0.706, 13.538], [7.178, 8.308, 10.585], [1.116, 2.898, 10.072], [1.898, 1.071, 13.666], [7.004, 9.315, 24.165], [5.059, 7.546, 18.904], [8.754, 6.731, 23.066], [5.251, 1.479, 23.063], [3.492, 5.009, 20.497], [5.252, 6.728, 23.067], [7.064, 6.761, 18.988], [7.016, 5.208, 20.437], [7.027, 1.211, 19.002], [8.679, 2.486, 19.281], [10.44, 1.138, 18.938], [1.751, 0.11, 24.534], [1.661, 3.946, 20.64], [0.007, 5.322, 22.586], [1.688, 6.471, 20.944], [0.003, 9.317, 24.165], [1.752, 6.729, 23.07], [10.499, 0.071, 22.581], [3.508, 1.162, 18.751], [9.011, 1.917, 16.874], [3.5, 0.066, 22.579], [0.003, 4.065, 24.167], [7.004, 2.592, 22.775], [1.75, 2.916, 24.591], [10.462, 6.449, 18.911], [8.865, 7.709, 19.004], [8.619, 8.892, 17.302], [8.785, 6.494, 20.908], [8.754, 8.166, 24.593], [1.772, 1.213, 20.83], [5.252, 0.107, 24.536], [6.974, 10.429, 20.522], [0.004, 7.848, 22.775], [3.977, 7.265, 14.713], [3.274, 6.304, 18.956], [8.75, 0.108, 24.54], [3.543, 10.322, 20.339], [8.754, 1.48, 23.065], [3.503, 9.315, 24.164], [0.052, 10.326, 20.48], [1.752, 8.169, 24.594], [5.301, 3.976, 20.669], [6.552, 3.23, 14.579], [7.004, 0.065, 22.58], [3.502, 7.841, 22.778], [1.753, 9.212, 20.751], [8.637, 9.226, 20.319], [0.159, 9.031, 18.808], [5.339, 2.587, 19.143], [0.002, 2.599, 22.772], [1.732, 2.532, 19.168], [8.737, 3.945, 20.746], [7.004, 7.842, 22.776], [8.75, 5.357, 24.537], [1.743, 7.731, 19.264], [8.796, 1.23, 20.945], [1.375, 0.152, 16.576], [5.253, 2.915, 24.59], [3.499, 5.314, 22.584], [10.439, 5.108, 20.477], [5.182, 6.471, 20.82], [7.0, 5.316, 22.582], [3.502, 2.592, 22.776], [5.25, 5.357, 24.539], [3.501, 4.064, 24.167], [8.754, 2.916, 24.593], [1.75, 1.481, 23.062], [5.201, 1.192, 20.891], [5.253, 8.166, 24.59], [7.003, 4.063, 24.165], [1.752, 5.358, 24.546], [10.164, 3.81, 16.437], [8.275, 4.763, 16.536], [10.081, 10.274, 16.876], [3.533, 1.924, 16.458], [7.08, 3.801, 18.908], [5.552, 8.744, 17.285], [6.188, 4.796, 15.992], [1.578, 2.81, 17.094], [3.724, 4.27, 15.703], [4.283, 1.894, 12.8], [7.201, 0.046, 15.192], [5.03, 6.06, 17.286], [3.483, 3.63, 18.946], [5.408, 2.806, 17.125], [8.713, 8.364, 12.753], [3.426, 8.834, 18.966], [9.464, 3.182, 14.482], [3.438, 9.747, 12.83], [5.791, 8.712, 15.296], [5.468, 3.586, 12.142], [2.859, 5.937, 16.426], [4.16, 0.405, 15.015], [6.191, 8.717, 13.188], [1.912, 7.528, 17.108], [5.486, 9.177, 20.226], [8.066, 1.712, 14.438]]}, "structure_after_r2SCAN": {"cell_angstrom": [10.5, 10.5, 30.0], "elements": "Si O Si Si Si O O O O Si O O Si O O O O O Si O O Si O O Si Si O Si O Si O O O O Si O O Si O Si O O O Si Si O Si Si Si O Si O O O Si O O O O O O O O Si O O O O O Si O O O Hf Hf Hf Hf Hf Hf O Hf O Hf O O O O O Hf Hf O O O O Hf O O O Hf O O O O O Hf O O O O Hf Hf Hf Hf O O O O O O O O Hf O Hf O O O Hf O O O O Hf O O O O Hf O Hf O O Hf O Pa O Pa Eu O O Pa O O O O O O O O O O O Pa Eu Pa O O O O Pa", "tags": "11110110001110111110001100100110001001000111100100111100011001000011011112122121111121212221122221111212121121221211221111211221112211222222122211111111111111111111111111", "positions_angstrom": [[10.031, 8.368, 11.963], [0.253, 9.814, 12.218], [7.266, 9.009, 12.073], [2.322, 7.327, 9.66], [8.864, 7.868, 6.565], [10.255, 1.94, 12.118], [0.618, 4.45, 12.202], [5.533, 2.681, 6.902], [7.373, 4.471, 6.262], [2.384, 2.802, 9.118], [2.63, 5.846, 12.984], [9.27, 3.825, 10.469], [4.008, 6.682, 13.272], [10.433, 10.126, 8.793], [4.706, 9.934, 10.577], [8.629, 1.27, 9.934], [9.652, 8.008, 10.397], [3.358, 1.734, 9.915], [8.237, 7.542, 9.678], [9.747, 3.645, 5.614], [7.304, 3.575, 8.707], [9.928, 2.061, 5.994], [1.608, 6.143, 10.503], [0.411, 7.162, 12.581], [4.35, 5.27, 9.022], [6.373, 3.944, 7.413], [2.445, 8.658, 10.583], [0.784, 9.171, 7.781], [3.167, 4.187, 8.903], [1.299, 5.903, 12.075], [9.918, 4.25, 18.608], [6.188, 0.344, 5.884], [8.029, 0.079, 7.729], [1.421, 7.861, 8.467], [0.07, 3.275, 11.237], [2.064, 2.247, 7.655], [4.922, 0.519, 8.236], [7.426, 1.432, 11.0], [10.311, 8.581, 6.644], [8.949, 4.845, 6.395], [3.718, 6.763, 9.102], [0.577, 5.834, 15.636], [6.48, 7.234, 15.402], [8.515, 4.541, 9.259], [4.689, 0.834, 9.778], [1.906, 10.106, 7.098], [2.13, 1.106, 6.521], [0.292, 0.712, 13.06], [5.07, 1.144, 6.736], [5.334, 5.141, 7.754], [3.734, 9.021, 11.482], [4.272, 7.574, 11.948], [5.963, 1.667, 10.337], [7.993, 5.952, 9.857], [7.746, 10.481, 6.123], [3.649, 1.097, 5.938], [9.071, 6.394, 5.89], [5.079, 4.876, 10.406], [7.424, 2.63, 12.093], [9.815, 1.931, 7.623], [0.899, 1.515, 5.523], [7.528, 0.112, 11.925], [9.45, 4.824, 7.952], [9.256, 0.728, 8.562], [8.181, 7.773, 8.05], [7.981, 8.925, 5.684], [5.179, 5.606, 13.535], [9.766, 0.595, 14.333], [8.751, 1.072, 5.406], [3.348, 0.818, 13.499], [7.118, 8.348, 10.57], [1.108, 2.918, 10.065], [1.738, 1.161, 13.639], [6.555, 9.922, 23.945], [4.661, 8.097, 18.722], [8.305, 7.337, 22.846], [4.803, 2.086, 22.843], [3.04, 5.59, 20.302], [4.803, 7.335, 22.847], [6.654, 7.34, 18.845], [6.571, 5.793, 20.247], [6.613, 1.816, 18.821], [8.235, 3.088, 19.13], [10.0, 1.686, 18.725], [1.302, 0.716, 24.314], [1.203, 4.547, 20.427], [-0.442, 5.929, 22.366], [1.258, 7.065, 20.74], [-0.446, 9.924, 23.946], [1.303, 7.336, 22.85], [10.05, 0.678, 22.361], [3.079, 1.714, 18.592], [8.783, 2.246, 16.455], [3.052, 0.673, 22.359], [-0.446, 4.672, 23.947], [6.555, 3.199, 22.555], [1.301, 3.522, 24.371], [10.027, 7.016, 18.729], [8.444, 8.278, 18.819], [8.358, 9.313, 17.044], [8.361, 7.088, 20.716], [8.305, 8.773, 24.373], [1.306, 1.82, 20.639], [4.803, 0.714, 24.316], [6.539, 11.02, 20.318], [-0.445, 8.454, 22.555], [3.759, 7.584, 14.623], [2.818, 6.846, 18.737], [8.302, 0.715, 24.32], [3.133, 10.879, 20.152], [8.305, 2.086, 22.845], [3.054, 9.922, 23.944], [-0.375, 10.923, 20.286], [1.304, 8.776, 24.374], [4.861, 4.586, 20.495], [6.343, 3.498, 14.514], [6.556, 0.672, 22.36], [3.053, 8.448, 22.558], [1.344, 9.825, 20.54], [8.18, 9.84, 20.082], [-0.259, 9.576, 18.69], [4.892, 3.164, 19.001], [-0.447, 3.206, 22.552], [1.29, 3.103, 18.992], [8.301, 4.546, 20.548], [6.555, 8.449, 22.556], [8.301, 5.964, 24.317], [1.336, 8.31, 19.068], [8.36, 1.841, 20.747], [1.228, 0.695, 16.549], [4.804, 3.522, 24.37], [3.05, 5.921, 22.364], [10.002, 5.697, 20.274], [4.729, 7.066, 20.612], [6.551, 5.923, 22.362], [3.053, 3.199, 22.556], [4.802, 5.963, 24.32], [3.052, 4.67, 23.947], [8.305, 3.523, 24.373], [1.301, 2.088, 22.842], [4.768, 1.792, 20.693], [4.804, 8.773, 24.37], [6.554, 4.67, 23.945], [1.304, 5.965, 24.326], [9.841, 4.295, 16.212], [7.901, 5.056, 16.431], [9.908, 10.677, 16.712], [3.123, 2.281, 16.263], [6.624, 4.381, 18.746], [5.309, 9.3, 17.222], [5.806, 5.185, 15.871], [1.222, 3.382, 16.927], [3.449, 4.823, 15.592], [4.086, 2.056, 12.819], [6.938, 0.404, 14.984], [4.642, 6.589, 17.15], [3.049, 4.176, 18.825], [4.974, 3.295, 17.003], [8.61, 8.389, 12.748], [3.034, 9.371, 18.805], [9.294, 3.6, 14.281], [3.326, 9.891, 12.751], [5.641, 9.124, 15.233], [5.381, 3.738, 12.222], [2.5, 6.488, 16.311], [3.955, 0.528, 14.989], [6.076, 8.896, 13.137], [1.466, 8.118, 16.95], [5.053, 9.777, 20.06], [7.912, 2.07, 14.306]]}, "run_times": ["melt and quench of 2 cells with the learned potential PET-MAD, 64 runs (170 atoms): 2,748 to 5,863 s each on 4 vCPUs (AMD EPYC, Intel Xeon).", "r²SCAN relaxation in VASP, 128 runs (170 atoms): 1,240 to 6,112 s each on 16 vCPUs (AMD EPYC, Intel Xeon).", "HSE06 single point in VASP, 4 runs (170 atoms): 1,778 to 3,280 s each on 16 vCPUs (AMD EPYC)."]}